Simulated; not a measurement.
{"formula": "KAm(NH2)4", "space_group": "C2/c", "property": "magnetic ground state among collinear orders", "method": {"name": "r²SCAN", "program": "dft", "known_error": "On compounds of Ce, Yb and the actinides in our tests, it told rightly whether a magnet has a net moment or is an antiferromagnet in 29 of 41, and gave moments to 30 of 43 that have no magnetic order."}, "notes": ["The moments are spins alone, and a site's is that within a sphere whose radius is about 0.4 of its atom's shortest bond.", "The values with spin–orbit coupling rest on a further run, with no atom moved and the spins started along c. All the others leave it out.", "Nearly all the compounds of Am from which the hull is built are copies of like elements' compounds, so a missing competing phase is likelier than usual.", "A partly filled 5f shell has several states in r²SCAN, and a calculation can end in one that is up to 0.1 eV per atom above the lowest, with another gap and another ranking of the magnetic orders. In our tests against measurement, r²SCAN bound trivalent americium too weakly, by about 0.8 eV for each Am atom, and tetravalent by 0.4. So it can make americium divalent where it really isn't.", "The moments on americium are the spins alone, without the orbital moment. In trivalent americium, the usual kind, the orbital moment cancels the spin, so americium may really have no moment.", "r²SCAN puts the filled 5f levels of americium too high and the empty ones too low, so the real gap may be much wider than r²SCAN's.", "The ground state's two gaps alone don't show whether spin–orbit coupling has inverted the bands.", "With spin–orbit coupling a gap in r²SCAN is usually too narrow, unless the bands are inverted, so it needn't be nearer the real one than the gap without."], "caution": "Some of these results are doubtful; see the notes after them.", "values": {"magnetic_order": "ferromagnetic", "kind_of_order_is_decided_in_this_method": false, "net_moment_μB_per_formula_unit": 6.0, "magnetisation_T": 0.43, "site_moments_μB": {"Am": 5.54}, "with_spin_orbit": {"sizes_of_spin_moments_μB": {"Am": 5.35}, "net_spin_moment_μB_per_formula_unit": 5.85}, "without_it_on_the_same_k_points": {"sizes_of_spin_moments_μB": {"Am": 5.54}, "net_spin_moment_μB_per_formula_unit": 6.0}, "list_of_orders": [{"order": "parallel spins", "energy_meV_per_magnetic_atom": 0}, {"order": "spins opposed in none of the Am–Am pairs at 3.82 Å, all at 6.72 Å and half at 6.91 Å", "energy_meV_per_magnetic_atom": 0.1}, {"order": "spins opposed in none of the Am–Am pairs at 3.82 Å, none at 6.72 Å and all at 6.91 Å", "energy_meV_per_magnetic_atom": 0.3}, {"order": "spins opposed in 1/4 of the Am–Am pairs at 3.82 Å, half at 6.72 Å and 3/4 at 6.91 Å", "energy_meV_per_magnetic_atom": 4.9}, {"order": "spins opposed in all of the Am–Am pairs at 3.82 Å, all at 6.72 Å and half at 6.91 Å", "energy_meV_per_magnetic_atom": 18.3}]}, "structure": {"cell": {"a": 7.447, "b": 16.498, "c": 6.222, "beta": 121.92}, "sites": [["K", "4e", 0, 0.1922, 0.25], ["Am", "4e", 0, 0.433, 0.25], ["N", "8f", 0.2267, 0.4568, 0.7182], ["N", "8f", 0.2185, 0.3317, 0.2157], ["H", "8f", 0.1253, 0.0191, 0.1997], ["H", "8f", 0.1348, 0.1532, 0.7466], ["H", "8f", 0.1491, 0.3066, 0.039], ["H", "8f", 0.2321, 0.4203, 0.8545]], "relaxed_in": "r²SCAN", "starting_structure": "a guess, made by putting other elements into another crystal's structure, with its cell estimated from like compounds, by learned potentials and a fit to DFT's volumes"}, "ground_state": {"method": "r²SCAN", "program": "dft", "energy_above_hull_meV_per_atom": 8}, "notes_on_the_results": {"notes": ["By their coarse meshes of k-points, the list's energies can be several meV off.", "The magnetic order is undecided, since the lowest states are too close to rank with confidence. One of them has opposed spins and no net moment, and the values are for another.", "This is the lowest state found from ten collinear starts. The list's distances and energies, per Am, are from rougher runs with fewer k-points, on the structure relaxed from parallel spins. With the full k-points, and relaxed only where that promised a gain, the best other state lies 0.1 meV per Am higher. The gap depends on the order: in r²SCAN and on the same k-points, another state, with opposed spins and no net moment, has a gap that is 0.06 eV wider. The list leaves out further states, from +9.7 up."]}}